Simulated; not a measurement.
{"formula": "Zn4Si2O7(OH)2·H2O", "space_group": "Imm2", "property": "relaxed structure and ground state", "method": {"name": "LDA", "program": "dft", "in_general": "The crystal is relaxed with density functional theory in a plane-wave PAW code, using LDA, the local density approximation, with spin. DFT starts from a learned potential's guess (PET-MAD or PET-OMat) where that lies near the starting structure, and from the starting structure too where the guess goes far. A few collinear magnetic orders are tried wherever a moment survives, and the relaxation keeps the starting symmetry unless such an order lowers it. All this is at 0 K, for perfectly ordered crystals, without zero-point energy, spin–orbit coupling, a Hubbard U or long-range dispersion forces.", "caveats": ["Its PAW files were made for PBE, and in tests two programs' LDA formation energies typically differed by 0.01 eV per atom, and by 0.02 in oxides."]}, "notes": ["Its formula, as written here, counts as 2 formula units."], "structure": {"cell": {"a": 8.292, "b": 10.646, "c": 4.964}, "sites": [["Zn", "8e", 0.2059, 0.1593, 0], ["H", "4c", 0.3848, 0, 0.1833], ["H", "4c", 0.4089, 0, 0.6548], ["Si", "4d", 0, 0.1458, 0.5073], ["O", "2a", 0, 0, 0.6056], ["O", "2b", 0, 0.5, 0.0261], ["O", "4c", 0.3121, 0, 0.026], ["O", "4d", 0, 0.1604, 0.1836], ["O", "8e", 0.1628, 0.2061, 0.6327]], "relaxed_in": "LDA", "starting_structure": "a measured one from the Crystallography Open Database", "before_relaxation": {"space_group": "Imm2", "cell": {"a": 8.367, "b": 10.73, "c": 5.115}, "sites": [["Zn", "8e", 0.2047, 0.1613, 0], ["H", "4c", 0.374, 0, 0.1904], ["H", "4c", 0.4256, 0, 0.6432], ["Si", "4d", 0, 0.1465, 0.5076], ["O", "2a", 0, 0, 0.5912], ["O", "2b", 0, 0.5, 0.0195], ["O", "4c", 0.305, 0, 0.041], ["O", "4d", 0, 0.1669, 0.1938], ["O", "8e", 0.1602, 0.2055, 0.6362]]}}, "values": {"volume_Å3_per_atom": 10.96, "density_g_per_cm3": 3.65, "formation_energy_eV_per_atom": -1.987, "band_gap_eV": 3.26, "least_direct_gap_eV": 3.44, "magnetic_order": "none"}, "measured": ["Measured at an unlisted temperature: a = 8.367 Å, b = 10.730 Å and c = 5.115 Å (Zeitschrift für Kristallographie, 1977; COD 9008269). The relaxed volume is 4.6% smaller. In the measured cell, the relaxed fractional coordinates put every atom but H within 0.09 Å of its measured place, and every H within 0.16 Å. A measured place of H is often rough, above all where it was found with X-rays, which hardly see H and put it too near the atom that it is bonded to."], "notes_on_the_results": {"notes": ["Relaxed Zn₄Si₂O₇(OH)₂·H₂O (its formula unit is taken as Zn₂H₂SiO₅): space group Imm2, 20 atoms in the primitive cell, 10.96 Å³ per atom, 3.65 g/cm³", "Neighbours: Zn has 4 O (3 at 1.92 and 1 at 1.94 Å) [ZnO₄ tetrahedron, angles 104 to 112°]. H1 has 1 O at 0.99 Å, and faces 1 O at 1.95 Å (O–H···O 172°). H2 has 1 O at 0.99 Å, and faces 1 O at 2.01 Å (O–H···O 154°). Si has 4 O (1 at 1.61, 2 at 1.62 and 1 at 1.63 Å) [SiO₄ tetrahedron, angles 105 to 113°]. O1 has 2 Si at 1.63 Å (145° apart). O2 has 2 H at 0.99 Å (100° apart). O3 has 1 H at 0.99 Å and 2 Zn at 1.92 Å (Zn–O–Zn 125°). O4 and O5 have 1 Si at 1.61 to 1.62 Å and 2 Zn at 1.92 to 1.94 Å. The shortest Zn–Si distance is 2.99 Å, Si–Si 3.10 Å and Zn–Zn 3.23 Å.", "Formation energy: −1.987 eV per atom, from hcp Zn (space group P6_3/mmc), H₂ molecules, Si (space group Fd-3m) and O₂ molecules.", "Magnetism: no moments survive from a start with parallel spins.", "Band gap (LDA): 3.26 eV, indirect, from a point near k = (0.04, 0.02, 0.59) to Γ. The least direct gap is 3.44 eV, at Γ. Here k is in the reciprocal axes of the conventional cell."]}, "run_times": {"this_calculation": ["LDA single point (20 atoms, 45 k-points, spin-polarised): 28 s on 4 vCPUs (Intel Xeon).", "LDA relaxation (20 atoms, 45 k-points, 14 steps): 62 s on 4 vCPUs (AMD EPYC).", "LDA relaxation (20 atoms, 192 k-points, 2 steps): 9 s on 16 vCPUs (AMD EPYC).", "LDA single point with band energies, 3 runs (20 atoms, 45 k-points): from 8 s (bands at 15 k-points) to 27 s (bands at 72 k-points) on 4 vCPUs (AMD EPYC), summing to 44 s.", "Together these used 11 vCPU-minutes."]}}